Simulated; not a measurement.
{"material": "amorphous Al₅₁Ba₂₇Si₁₆Hf₆ oxynitride with 36% N", "family": "amorphous high-κ oxides", "design": {"base": "Al", "second": "Ba", "second_percent": 27, "third": "Hf", "third_percent": 6, "fourth": "Si", "fourth_percent": 16, "nitrogen": 36}, "nominal_atomic_percent": {"Al": 22.67, "Ba": 12.0, "Hf": 2.67, "N": 20.0, "O": 35.56, "Si": 7.11}, "method": "One cell of this glass, which learned potentials quenched from the melt and DFT then relaxed. One cell's values scatter about the glass's. Springs kept the hot anions from pairing. So fast a quench leaves more disorder than a real glass has, and the composition may really crystallise or unmix. VASP then calculated the cells in r²SCAN+rVV10 at one k-point, without spin. A cell counts as relaxed if no force is over 0.15 eV/Å. A learned potential proposes how the ions follow a strain or a field, and directions in which it slides are pinned. That can leave one cell's modulus a fifth too high. The moduli are Voigt's averages, an upper bound. Neighbours are counted within 1.32 times the cation's usual distance to its three nearest anions, and their means are over the cations. The mean bond length averages each kind of bond's median. The formation energy is from the elements' crystals and molecules, whose runs had their own cutoff and k-meshes, with no correction. The electrons' responses are plain r²SCAN's. The spectrum is of independent electrons on a finer mesh, with the empty bands raised by HSE06's shift. Tauc's line is fitted where α is 30,000 to 200,000 per cm, and no gap is given where it ends well below the cells' lowest transitions. The index is at 633 nm, from ε∞ in a finite field, with that spectrum's dispersion.", "check_against_measurements": {"summary": "Against measurements on dense films and bulk glasses of oxides and oxynitrides, this method's mean error, and its root-mean-square error in a change, were: density 1% low and 5% (45 cases); Young's modulus 18% low and 21% (29 cases); index 1% high and 3% (34 cases); dielectric constant κ 3% low and 37% (76 cases); Tauc gap 13% low and 23% (31 cases, and 1 with no value). Over amorphous materials of all sorts, they were 1% high and 2% for 50 bond lengths, and 1% high and 13% for 53 coordination numbers. No formation energy or thermal conductivity was compared.", "properties": {"density": {"bar": "met", "least_change_taken_as_resolved": "12%"}, "Young's modulus": {"bar": "missed, with an error in a change of 21% (23% among films), against a bar of 11% and 64% for predicting no change", "least_change_taken_as_resolved": "26%"}, "refractive index": {"bar": "missed, with an error in a change of 4.1% among films, against a bar of 3.5% and 19% for predicting no change", "least_change_taken_as_resolved": "7%"}, "dielectric constant κ": {"bar": "missed, with an error in a change of 37% (45% among films), against a bar of 15% and 90% for predicting no change", "least_change_taken_as_resolved": "57%"}, "Tauc gap": {"bar": "missed, with an error in a change of 23%, against a bar of 9% and 39% for predicting no change", "least_change_taken_as_resolved": "26%"}, "mean bond length": {"bar": "missed, with an error in a change of 2.7% among films, against a bar of 2% and 22% for predicting no change", "least_change_taken_as_resolved": "4%"}, "mean coordination number": {"bar": "missed, with an error in a change of 13% (15% among films), against a bar of 10% and 69% for predicting no change", "least_change_taken_as_resolved": "17%"}}}, "atoms_in_the_cell": {"Al": 23, "Ba": 12, "Hf": 2, "N": 19, "O": 36, "Si": 7}, "density_g_per_cm3": 4.192, "youngs_modulus_gpa": 94.154, "mean_coordination": 4.909, "mean_bond_length_angstrom": 2.209, "formation_energy_ev_per_atom": -2.511, "bulk_modulus_gpa": 75.181, "shear_modulus_gpa": 36.458, "failures": [], "structure_from_the_learned_potential": {"cubic_cell_side_angstrom": 11.324, "positions_angstrom": {"Al": [[9.045, 7.084, 2.471], [4.122, 9.082, 5.378], [8.949, 1.104, 5.944], [5.841, 10.359, 2.067], [0.108, 2.942, 5.165], [0.682, 1.303, 8.077], [5.382, 6.457, 6.325], [9.804, 9.726, 6.614], [9.615, 3.261, 7.252], [8.933, 6.396, 10.616], [7.11, 0.154, 11.04], [6.849, 10.304, 5.286], [0.979, 0.655, 2.185], [10.805, 6.082, 4.63], [6.613, 8.292, 0.639], [11.315, 7.859, 8.625], [3.145, 1.042, 7.562], [1.791, 10.113, 7.423], [0.7, 8.546, 3.002], [4.397, 3.705, 7.252], [3.66, 8.963, 2.28], [6.094, 7.911, 3.532], [1.114, 7.952, 6.141]], "Ba": [[5.335, 5.474, 10.734], [10.142, 9.361, 11.185], [3.862, 1.281, 3.855], [1.342, 6.359, 0.197], [7.382, 4.191, 4.534], [10.347, 3.492, 1.983], [6.608, 9.236, 8.449], [2.85, 5.465, 4.435], [8.963, 11.064, 2.886], [7.348, 2.861, 9.339], [3.508, 9.066, 10.333], [3.85, 1.414, 10.936]], "Hf": [[8.584, 5.987, 7.819], [0.597, 11.293, 4.864]], "N": [[9.103, 1.564, 7.713], [9.626, 6.617, 5.97], [0.771, 10.371, 3.074], [0.624, 1.738, 3.896], [11.084, 0.387, 9.34], [1.578, 0.446, 6.662], [2.722, 4.62, 7.409], [10.487, 2.798, 10.799], [7.714, 7.146, 3.834], [10.055, 11.096, 5.442], [0.842, 7.362, 4.472], [10.329, 5.426, 11.236], [7.216, 10.04, 0.879], [2.211, 2.141, 8.75], [7.065, 6.914, 6.7], [0.139, 9.119, 7.2], [5.266, 7.957, 1.942], [8.839, 0.496, 10.42], [9.598, 7.371, 9.119]], "O": [[9.9, 5.697, 3.135], [8.263, 9.106, 5.757], [5.558, 3.279, 2.516], [5.408, 9.938, 6.193], [10.377, 8.255, 2.259], [0.315, 2.993, 7.154], [8.989, 10.238, 8.11], [3.104, 6.363, 9.673], [8.173, 7.21, 0.81], [4.178, 2.06, 6.593], [10.934, 0.6, 0.955], [3.729, 9.779, 3.848], [5.917, 0.033, 9.788], [6.026, 0.702, 2.652], [5.854, 7.912, 10.444], [4.207, 10.337, 1.266], [6.521, 9.685, 3.67], [2.407, 1.408, 1.625], [4.071, 6.98, 7.362], [6.577, 1.806, 0.417], [0.457, 4.586, 4.791], [9.68, 2.738, 5.445], [9.902, 4.382, 8.62], [5.089, 3.756, 8.843], [5.072, 4.764, 5.929], [8.084, 4.143, 7.009], [0.918, 8.379, 10.021], [4.887, 7.478, 4.869], [2.585, 9.005, 6.242], [7.648, 5.562, 9.701], [8.102, 2.367, 2.563], [3.135, 10.743, 8.442], [1.37, 6.899, 7.628], [7.426, 0.603, 5.279], [2.152, 8.109, 1.961], [0.929, 4.465, 9.467]], "Si": [[9.42, 0.318, 8.8], [10.687, 4.262, 10.081], [2.836, 6.197, 8.094], [1.642, 3.635, 8.242], [8.188, 7.402, 5.469], [10.438, 1.174, 10.796], [6.582, 2.13, 2.034]]}}, "structure_relaxed_by_dft": {"cubic_cell_side_angstrom": 11.323, "positions_angstrom": {"Al": [[9.034, 7.086, 2.463], [4.112, 9.064, 5.381], [8.959, 1.102, 5.952], [5.836, 10.351, 2.069], [0.117, 2.942, 5.181], [0.698, 1.281, 8.082], [5.377, 6.449, 6.312], [9.799, 9.71, 6.618], [9.634, 3.261, 7.26], [8.933, 6.405, 10.607], [7.102, 0.16, 11.042], [6.843, 10.304, 5.289], [0.962, 0.714, 2.209], [10.804, 6.088, 4.613], [6.621, 8.294, 0.624], [11.308, 7.84, 8.617], [3.163, 1.001, 7.569], [1.795, 10.072, 7.431], [0.695, 8.561, 2.98], [4.399, 3.688, 7.237], [3.634, 9.007, 2.285], [6.084, 7.919, 3.526], [1.105, 7.931, 6.129]], "Ba": [[5.333, 5.46, 10.717], [10.162, 9.367, 11.181], [3.845, 1.29, 3.827], [1.374, 6.337, 0.222], [7.419, 4.213, 4.536], [10.348, 3.499, 1.967], [6.593, 9.259, 8.441], [2.859, 5.418, 4.451], [8.967, 11.052, 2.878], [7.338, 2.832, 9.326], [3.509, 9.045, 10.355], [3.858, 1.423, 10.939]], "Hf": [[8.577, 5.981, 7.823], [0.614, 11.278, 4.874]], "N": [[9.137, 1.559, 7.723], [9.629, 6.623, 5.957], [0.769, 10.396, 3.043], [0.644, 1.734, 3.922], [11.094, 0.386, 9.371], [1.587, 0.412, 6.675], [2.717, 4.6, 7.394], [10.41, 2.82, 10.764], [7.711, 7.156, 3.825], [10.06, 11.083, 5.437], [0.847, 7.364, 4.445], [10.349, 5.454, 11.223], [7.211, 10.041, 0.864], [2.231, 2.111, 8.752], [7.059, 6.907, 6.686], [0.137, 9.104, 7.194], [5.259, 8.032, 1.929], [8.833, 0.486, 10.424], [9.581, 7.384, 9.116]], "O": [[9.891, 5.697, 3.125], [8.25, 9.107, 5.767], [5.521, 3.271, 2.52], [5.401, 9.921, 6.189], [10.361, 8.266, 2.258], [0.331, 2.97, 7.165], [8.995, 10.236, 8.113], [3.101, 6.337, 9.673], [8.162, 7.201, 0.807], [4.168, 2.041, 6.582], [10.913, 0.671, 0.985], [3.707, 9.786, 3.865], [5.926, 0.064, 9.771], [6.047, 0.699, 2.662], [5.869, 7.895, 10.429], [4.178, 10.404, 1.294], [6.52, 9.689, 3.675], [2.352, 1.551, 1.632], [4.069, 6.95, 7.359], [6.57, 1.81, 0.422], [0.454, 4.586, 4.784], [9.691, 2.731, 5.455], [9.953, 4.428, 8.582], [5.081, 3.749, 8.833], [5.062, 4.751, 5.912], [8.092, 4.128, 7.023], [0.912, 8.349, 10.021], [4.878, 7.466, 4.856], [2.581, 8.969, 6.248], [7.667, 5.532, 9.701], [8.092, 2.407, 2.562], [3.141, 10.699, 8.449], [1.359, 6.874, 7.629], [7.429, 0.603, 5.31], [2.14, 8.136, 1.935], [0.96, 4.421, 9.501]], "Si": [[9.436, 0.311, 8.809], [10.693, 4.28, 10.067], [2.827, 6.173, 8.089], [1.664, 3.607, 8.256], [8.183, 7.403, 5.465], [10.416, 1.195, 10.802], [6.572, 2.134, 2.039]]}}, "run_times": ["melt and quench on the learned potential PET-MAD-S 1.6 (with VASP's single points, to correct its pressure), 6 runs (99 to 101 atoms): 6,414 to 12,144 s each on 4 vCPUs (AMD EPYC).", "r²SCAN+rVV10 relaxation in VASP, 6 runs (99 to 101 atoms): 313 to 875 s each on 16 vCPUs (AMD EPYC, Intel Xeon).", "r²SCAN response to a field in VASP, 4 runs (99 to 101 atoms): 806 to 2,356 s each on 16 vCPUs (AMD EPYC, Intel Xeon).", "r²SCAN+rVV10 force constants in VASP, 4 runs (99 to 101 atoms): 555 to 814 s each on 16 vCPUs (AMD EPYC).", "r²SCAN+rVV10 elastic constants in VASP, 6 runs (99 to 101 atoms): 643 to 1,382 s each on 16 vCPUs (AMD EPYC, Intel Xeon).", "HSE06 levels in VASP, 4 runs (99 to 101 atoms): 164 to 234 s each on 16 vCPUs (AMD EPYC).", "r²SCAN optical spectrum in VASP, 4 runs (99 to 101 atoms): 566 to 865 s each on 16 vCPUs (AMD EPYC, Intel Xeon)."]}